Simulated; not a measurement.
{"formula": "SrSc2S4", "space_group": "Pnma", "property": "point defect", "of": {"defect": "Sm on Sr's site"}, "method": {"name": "HSE06 supercell at one k-point, with the atoms held where r²SCAN left them after a search in PBEsol, and corrected for its size, with the 4f electrons of Sm held in the core, as many as Sm³⁺ has", "program": "VASP 6.6.1, with our DFT code for the band gap and the permittivities, and pydefect 0.10.1 for the correction", "known_error": "This sort of defect wasn't checked systematically, but donors' levels deeper than 0.1 eV were 0.3 eV from measured ones on average, and anion vacancies' 0.5 eV; any level at which the 4f shell of Sm gains or loses an electron is missing, and so is any charge that needs one."}, "notes": ["Charges from +1 to −1 were calculated, in a supercell of 84 atoms whose images lie 11.4 Å apart. There, at one mean-value k-point, away from Γ, VASP relaxed ten defect structures with PBEsol, and then, with r²SCAN, the best at each charge that the defect held. A relaxation stops, often at its first step in the second functional, once it is predicted to gain under 4 meV more in the first or 8 meV in the second, and that gain is counted. One that runs out of steps may have up to 50 meV left. The size correction (after Kumagai and Oba) uses a static permittivity of 15.1 to 18.8 by axis.", "Only the nearest neighbours are listed, so longer bonds may be left out.", "A shallow level's depth isn't the hybrid's own, since the model takes its mass and permittivity from the study in r²SCAN.", "The remaining notes are on the crystal's structure and ground state.", "The gap in r²SCAN is typically 20 to 30% too narrow, by our tests."], "caution": "Some of these results are doubtful; see the notes after them.", "structure": {"cell": {"a": 11.692, "b": 3.793, "c": 13.707}, "sites": [["Sr", "4c", 0.2392, 0.25, 0.1661], ["Sc", "4c", 0.0598, 0.25, 0.3903], ["Sc", "4c", 0.0811, 0.25, 0.9014], ["S", "4c", 0.0863, 0.25, 0.5747], ["S", "4c", 0.2964, 0.25, 0.8398], ["S", "4c", 0.3777, 0.25, 0.5269], ["S", "4c", 0.4721, 0.25, 0.2844]], "relaxed_in": "r²SCAN", "starting_structure": "a measured one from the Crystallography Open Database"}, "values": {"host_band_gap_eV": 2.33, "stable_charges": [1, 0], "transition_levels": [{"charges": "+1/0", "above_valence_band_eV": 2.3, "below_conduction_band_eV": 0.03, "kind": "shallow donor"}]}, "ground_state": {"method": "r²SCAN", "program": "our DFT code", "energy_above_hull_meV_per_atom": 0, "magnetic_order": "none"}, "notes_on_the_results": {"notes": ["VASP then ran HSE06 on two of the defect's structures and on the perfect cell, with the atoms held. Those are the states that were stable in r²SCAN or might become so, and the hybrid hasn't tested any other charge. The valence-band top is the perfect cell's highest level, moved by r²SCAN's step from its k-point to the true top, and the gap of 2.3 eV is HSE06's by our DFT code.", "As the Fermi level rises through the gap, the defect's charge goes from +1 to 0. (+1/0) is shallow: no deeper state of its electron was found, and a hydrogen-like model with a calculated band mass of 0.64 free-electron masses binds it by roughly 0.031 eV. No negative state was found to be stable in the gap.", "Counting from the valence-band top, the study from r²SCAN's energies, in the same gap, has (+1/0) shallow, about 0.031 eV from the conduction-band bottom by a hydrogen-like model.", "At a charge of +1, it has 8 S at 2.92 to 3.09 Å, where Sr had 8 S at 3.02 to 3.19 Å.", "The 4f electrons of Sm are held in the core, so any band edge, level or trapping that they would bring is left out. At a charge of −1 the extra electrons spread widely from each of the search's usual starting structures that settled in PBEsol, whose conduction band lies too low. So four distorted starting structures were relaxed again at a k-point where that band lies 0.40 eV higher. None gave a settled structure with those electrons localised in the gap. A DX centre isn't ruled out."]}, "run_times": {"this_property": ["Our DFT code, r²SCAN single point (28 atoms, 20 k-points): 49 s on 4 vCPUs (Intel Xeon Platinum 8259CL).", "Our DFT code, HSE06 single point with band energies (28 atoms, 24 k-points, bands at 2 k-points): 4.1 min on 32 vCPUs (AMD EPYC).", "Our DFT code, r²SCAN single point with band energies (28 atoms, 48 k-points, bands at 4 k-points): 11 s on 16 vCPUs (AMD EPYC).", "Our DFT code, r²SCAN DFPT Γ-point phonons, permittivity and Born charges with their ground state (28 atoms, 24 k-points, further k-points of its own for the field's response): 2.6 min on 16 vCPUs (AMD EPYC).", "pydefect, finite-size charge corrections, 11 runs: 2 to 3 s each on 4 vCPUs, summing to 24 s.", "Its runs, timed or not, include those on the perfect crystal, and the semilocal search for the defect's structures."]}}